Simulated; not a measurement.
{"series": "Loss of L from CuClL as a neutral molecule, in the gas", "what_changes": "the ligand L", "about": "These values are gathered from the members' own records, and the series may have further members that aren't given here. A pair of members is compared in the methods that have both. The methods disagree on it if two put it in opposite orders, each by more than any stated margin, and it's otherwise too close to tell if one is within that margin. Signs are counted likewise. A percentage is null where the mean size is within the margin. Agreement between methods doesn't show that they're right.", "quantities": [{"quantity": "the reaction's enthalpy at 298 K, in kJ/mol", "methods_and_checks": ["Single points, in Gaussian bases, on PBE0-D3(BJ) structures, with shared vibrational and spin–orbit terms. CCSD(T) is in a triple-zeta basis, with MP2's correction to quadruple zeta. A member may never have been made. The check that follows covers only the members that are marked as within it. On 25 measured binding enthalpies of neutral ligands (mostly CO on transition metals, and amines and ethers on group 13), ωB97M-V is off by a mean of 13 kJ/mol (12%), and misses the marks that were set beforehand."], "members": [{"member": "CuCl(C2H4) (L = C2H4, ethylene)", "note": "It's within the check. ωB97M-V's reaction energy is 27 kJ/mol below CCSD(T)'s 182 (both electronic), so the main value is unsure.", "ωB97M-V": 150.4, "PBE0-D3(BJ)": 164.3, "r²SCAN-D4": 198.6, "ωB97M(2)": 183.7, "CCSD(T)": 177.5}, {"member": "CuCl(vtms) (L = vtms, vinyltrimethylsilane)", "note": "It's within the check. ωB97M-V's reaction energy is 33 kJ/mol below CCSD(T)'s 203 (both electronic), so the main value is unsure.", "ωB97M-V": 165.4, "PBE0-D3(BJ)": 179.8, "r²SCAN-D4": 213.9, "ωB97M(2)": 200.5, "CCSD(T)": 198.5}, {"member": "CuCl(C2Me2) (L = C2Me2, 2-butyne)", "note": "It's within the check. ωB97M-V's reaction energy is 27 kJ/mol below CCSD(T)'s 191 (both electronic), so the main value is unsure.", "ωB97M-V": 159.8, "PBE0-D3(BJ)": 173.0, "r²SCAN-D4": 206.2, "ωB97M(2)": 191.9, "CCSD(T)": 187.1}, {"member": "CuCl(CO) (L = CO, carbonyl)", "note": "It's within the check. ωB97M-V's reaction energy is 27 kJ/mol below CCSD(T)'s 186 (both electronic), so the main value is unsure.", "ωB97M-V": 153.2, "PBE0-D3(BJ)": 175.8, "r²SCAN-D4": 220.1, "ωB97M(2)": 195.9, "CCSD(T)": 180.2}, {"member": "CuCl(N2) (L = N2, dinitrogen)", "note": "It's within the check. ωB97M-V's reaction energy is 27 kJ/mol below CCSD(T)'s 122 (both electronic), so the main value is unsure.", "ωB97M-V": 89.5, "PBE0-D3(BJ)": 107.4, "r²SCAN-D4": 144.3, "ωB97M(2)": 124.7, "CCSD(T)": 116.8}, {"member": "CuCl(CNMe) (L = CNMe, methyl isocyanide)", "note": "It's within the check. ωB97M-V's reaction energy is 30 kJ/mol below CCSD(T)'s 238 (both electronic), so the main value is unsure.", "ωB97M-V": 201.6, "PBE0-D3(BJ)": 221.0, "r²SCAN-D4": 257.7, "ωB97M(2)": 242.0, "CCSD(T)": 231.7}, {"member": "CuCl(PF3) (L = PF3, trifluorophosphine)", "note": "It's within the check. ωB97M-V's reaction energy is 26 kJ/mol below CCSD(T)'s 171 (both electronic), so the main value is unsure.", "ωB97M-V": 139.5, "PBE0-D3(BJ)": 154.7, "r²SCAN-D4": 191.3, "ωB97M(2)": 175.5, "CCSD(T)": 165.0}, {"member": "CuCl(PH3) (L = PH3, phosphine)", "note": "It's within the check.", "ωB97M-V": 159.0, "PBE0-D3(BJ)": 171.7, "r²SCAN-D4": 198.8, "ωB97M(2)": 189.9, "CCSD(T)": 178.1}, {"member": "CuCl(PMe3) (L = PMe3, trimethylphosphine)", "note": "It's within the check. ωB97M-V's reaction energy is 26 kJ/mol below CCSD(T)'s 241 (both electronic), so the main value is unsure.", "ωB97M-V": 208.4, "PBE0-D3(BJ)": 222.8, "r²SCAN-D4": 250.0, "ωB97M(2)": 241.2, "CCSD(T)": 234.2}, {"member": "CuCl(PEt3) (L = PEt3, triethylphosphine)", "note": "It's within the check. ωB97M-V's reaction energy is 29 kJ/mol below CCSD(T)'s 252 (both electronic), so the main value is unsure.", "ωB97M-V": 216.9, "PBE0-D3(BJ)": 232.7, "r²SCAN-D4": 258.8, "ωB97M(2)": 250.7, "CCSD(T)": 245.8}, {"member": "CuCl(NH3) (L = NH3, ammine)", "note": "It's within the check.", "ωB97M-V": 167.3, "PBE0-D3(BJ)": 173.1, "r²SCAN-D4": 191.6, "ωB97M(2)": 191.6, "CCSD(T)": 188.6}, {"member": "CuCl(NMe3) (L = NMe3, trimethylamine)", "note": "It's within the check. ωB97M-V's reaction energy is 39 kJ/mol below CCSD(T)'s 221 (both electronic), so the main value is unsure.", "ωB97M-V": 173.2, "PBE0-D3(BJ)": 175.7, "r²SCAN-D4": 199.2, "ωB97M(2)": 204.4, "CCSD(T)": 212.7}, {"member": "CuCl(py) (L = py, pyridine)", "note": "It's within the check. ωB97M-V's reaction energy is 29 kJ/mol below CCSD(T)'s 212 (both electronic), so the main value is unsure.", "ωB97M-V": 176.7, "PBE0-D3(BJ)": 185.3, "r²SCAN-D4": 212.6, "ωB97M(2)": 208.0, "CCSD(T)": 206.1}, {"member": "CuCl(NCMe) (L = NCMe, acetonitrile)", "note": "It's within the check. ωB97M-V's reaction energy is 27 kJ/mol below CCSD(T)'s 191 (both electronic), so the main value is unsure.", "ωB97M-V": 159.5, "PBE0-D3(BJ)": 173.4, "r²SCAN-D4": 203.1, "ωB97M(2)": 191.6, "CCSD(T)": 186.2}, {"member": "CuCl(OH2) (L = OH2, aqua)", "note": "It's within the check.", "ωB97M-V": 111.1, "PBE0-D3(BJ)": 112.7, "r²SCAN-D4": 130.9, "ωB97M(2)": 129.3, "CCSD(T)": 126.5}, {"member": "CuCl(thf) (L = thf, tetrahydrofuran)", "note": "It's within the check. ωB97M-V's reaction energy is 29 kJ/mol below CCSD(T)'s 167 (both electronic), so the main value is unsure.", "ωB97M-V": 130.9, "PBE0-D3(BJ)": 131.6, "r²SCAN-D4": 151.5, "ωB97M(2)": 154.4, "CCSD(T)": 160.4}, {"member": "CuCl(SMe2) (L = SMe2, dimethyl sulfide)", "note": "It's within the check.", "ωB97M-V": 161.9, "PBE0-D3(BJ)": 173.0, "r²SCAN-D4": 197.9, "ωB97M(2)": 190.3, "CCSD(T)": 183.3}], "agreement": {"margin": 4.0, "all methods": {"on_each_member's_sign": {"agree": 17, "disagree": 0}, "on_each_pair's_order": {"agree": 99, "disagree": 18, "too_close_to_tell": 19}}, "PBE0-D3(BJ) against ωB97M-V": {"on_each_member's_sign": {"agree": 17, "disagree": 0}, "on_each_pair's_order": {"agree": 108, "disagree": 2, "too_close_to_tell": 26}, "mean_difference": 12.0, "mean_absolute_difference_as_percent_of_the_mean_size": 7.5, "mean_absolute_difference_in_changes_between_members_as_percent_of_their_mean_size": 19.6}, "r²SCAN-D4 against ωB97M-V": {"on_each_member's_sign": {"agree": 17, "disagree": 0}, "on_each_pair's_order": {"agree": 100, "disagree": 17, "too_close_to_tell": 19}, "mean_difference": 41.3, "mean_absolute_difference_as_percent_of_the_mean_size": 25.8, "mean_absolute_difference_in_changes_between_members_as_percent_of_their_mean_size": 42.3}, "ωB97M(2) against ωB97M-V": {"on_each_member's_sign": {"agree": 17, "disagree": 0}, "on_each_pair's_order": {"agree": 115, "disagree": 4, "too_close_to_tell": 17}, "mean_difference": 31.8, "mean_absolute_difference_as_percent_of_the_mean_size": 19.9, "mean_absolute_difference_in_changes_between_members_as_percent_of_their_mean_size": 18.2}, "CCSD(T) against ωB97M-V": {"on_each_member's_sign": {"agree": 17, "disagree": 0}, "on_each_pair's_order": {"agree": 120, "disagree": 0, "too_close_to_tell": 16}, "mean_difference": 26.7, "mean_absolute_difference_as_percent_of_the_mean_size": 16.7, "mean_absolute_difference_in_changes_between_members_as_percent_of_their_mean_size": 16.7}}}, {"quantity": "the length of the bond that breaks, in Å", "methods_and_checks": ["Relaxed in PBE0-D3(BJ), in the DFT code. On 33 measured gas-phase bond lengths, PBE0-D3(BJ) is off by a mean of 0.009 Å (0.5%), and passes the marks that were set beforehand."], "members": [{"member": "CuCl(CO) (L = CO, carbonyl)", "PBE0-D3(BJ)": 1.782}, {"member": "CuCl(N2) (L = N2, dinitrogen)", "PBE0-D3(BJ)": 1.804}, {"member": "CuCl(CNMe) (L = CNMe, methyl isocyanide)", "PBE0-D3(BJ)": 1.803}, {"member": "CuCl(PF3) (L = PF3, trifluorophosphine)", "PBE0-D3(BJ)": 2.092}, {"member": "CuCl(PH3) (L = PH3, phosphine)", "PBE0-D3(BJ)": 2.129}, {"member": "CuCl(PMe3) (L = PMe3, trimethylphosphine)", "PBE0-D3(BJ)": 2.143}, {"member": "CuCl(PEt3) (L = PEt3, triethylphosphine)", "PBE0-D3(BJ)": 2.146}, {"member": "CuCl(NH3) (L = NH3, ammine)", "PBE0-D3(BJ)": 1.914}, {"member": "CuCl(NMe3) (L = NMe3, trimethylamine)", "PBE0-D3(BJ)": 1.937}, {"member": "CuCl(py) (L = py, pyridine)", "PBE0-D3(BJ)": 1.881}, {"member": "CuCl(NCMe) (L = NCMe, acetonitrile)", "PBE0-D3(BJ)": 1.811}, {"member": "CuCl(OH2) (L = OH2, aqua)", "PBE0-D3(BJ)": 1.928}, {"member": "CuCl(thf) (L = thf, tetrahydrofuran)", "PBE0-D3(BJ)": 1.907}, {"member": "CuCl(SMe2) (L = SMe2, dimethyl sulfide)", "PBE0-D3(BJ)": 2.14}]}]}